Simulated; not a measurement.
{"formula": "PtGa2", "space_group": "Fm-3m", "property": "phonon-limited electrical resistivity", "method": {"name": "Harmonic phonons and their coupling to the electrons by linear response in r²SCAN, without spin–orbit coupling, and then the Boltzmann equation, whose result our own script scales to the converged plasma energy", "program": "dft", "known_error": "In our tests it gave 0.35 to 1.6 times the measured resistivities of 37 compounds, and typically 0.85 times."}, "notes": ["The mesh of phonons stands for a supercell 13 Å wide. The electrons' smearing of 0.4 eV, with which the phonons were calculated, can hide a weak charge-density wave. For the sums over the Fermi surface, the phonons and their coupling were interpolated onto a much denser mesh.", "The wire is a square one along an edge of the cubic cell, whose walls scatter every electron diffusely. Wires in other directions may differ: in our two tests on cubic metals, they gave up to 7% more in NiAl, and about twice as much in ReO₃.", "Spin–orbit coupling is left out, which may matter with Pt.", "In our tests on 20 superconductors, λ in r²SCAN was typically 1.5 times the value inferred from experiment."], "structure": {"cell": {"a": 5.935}, "sites": [["Pt", "4a", 0, 0, 0], ["Ga", "8c", 0.25, 0.25, 0.25]], "relaxed_in": "r²SCAN", "starting_structure": "a measured one from the Crystallography Open Database"}, "values": {"resistivity_300K_microohm_cm": 11, "resistivity_rise_300K_percent_per_K": 0.35, "resistivity_77K_microohm_cm": 2.2, "resistivity_of_8nm_wire_along_best_of_three_axes_300K_microohm_cm": 21, "current_weighted_mean_free_path_300K_nm": 8.0, "drude_lifetime_300K_fs": 6.3, "electronic_thermal_conductivity_by_wiedemann_franz_300K_W_per_m_K": 67, "plasma_energy_eV": 8.5, "root_mean_square_fermi_speed_1e6_m_per_s": 1.16, "states_of_both_spins_at_fermi_level_per_eV_per_atom": 0.36, "electron_phonon_coupling_lambda": 0.69, "transport_electron_phonon_coupling": 0.66, "phonon_energy_below_which_half_of_the_transport_coupling_lies_meV": 7.5, "phonon_energy_below_which_half_of_the_resistivity_at_77K_lies_meV": 6.3}, "measured": ["Measured: resistivity 19.05 μΩ cm (single crystal, 293 K, four-probe)."], "ground_state": {"method": "r²SCAN", "program": "dft", "energy_above_hull_meV_per_atom": 0, "magnetic_order": "none"}, "notes_on_the_results": {"notes": ["In μΩ cm, the resistivity is 1207 times the transport coupling, λ_tr, over the square of the plasma energy in eV, times 0.98 for how fully 300 K excites the phonons, and times 0.99 for the rest: the current favours the states that scatter least, and the bands change within kT of the Fermi level. The rise with temperature and the value at 77 K are by Ziman's formula, which at 77 K lay 10 to 80% above the full Boltzmann equation in our tests.", "The mean free path isn't scaled to the converged plasma energy, and its convergence with the mesh for the Fermi surface wasn't checked. With an eighth of the points on the mesh for the Fermi surface, the resistivity comes out within 1%, and the wire's differs by 1%. The full mesh's density of states is within 3% of the converged one. The phonons' own mesh wasn't refined. The phonons were calculated directly at none of the wavevectors that would double the primitive cell, so an instability there could be missed. Correcting the interpolated phonons on a finer mesh of k-points moves λ by 15%, so it is rougher than usual."]}, "run_times": {"this_property": ["r²SCAN single point (3 atoms, 6×6×6 k-mesh): 6 s on 4 vCPUs (Intel Xeon Platinum 8259CL).", "r²SCAN relaxation, 2 runs (3 atoms, 4 steps): 8 s (9×9×9 k-mesh) and 13 s (16×16×16 k-mesh) on 4 vCPUs.", "r²SCAN DFPT electron–phonon coupling with its ground state, Boltzmann resistivity and Eliashberg equations (3 atoms, 9×9×9 k-mesh, 3×3×3 q-mesh, 24×24×24 fine k- and q-mesh): 4.0 min on 16 vCPUs (AMD EPYC).", "Together these used 66 vCPU-minutes."]}}